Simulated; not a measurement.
{"material": "amorphous SiO₂/largely crystalline HfO₂ with an oxide layer of 75% Ho and 25% Ti", "family": "dipole layers between amorphous silica and largely crystalline hafnia", "design": {"dopant": "Ti", "codopant": "Ho", "share": 75}, "added_cations_1e14_per_cm2": {"Ho": 5.44, "Ti": 1.81}, "method": "Learned potentials made this structure. NEP89 quenched the two films, and PET-MAD relaxed them, and then, with every mass set to 25 u, melted the middle of the stack at 5000 K, held it at 3200 K for 4.5 ps, cooled it to 1400 K in 9 ps and then to 100 K, and relaxed it. r²SCAN in our DFT code at 500 eV (PAW, Γ point, dipole correction) then relaxed it for up to 12 steps, towards 0.12 eV/Å. Atoms tagged 0 stayed where the potentials put them, and those tagged 2 moved as one body. The undoped stacks' and crystalline oxides' values were calculated beforehand in our DFT code, with the same PAW files. A threshold shift is the vacuum step of a blank, which is the same stack with a layer of HfO₂, less this stack's. The learned potential is poor for open 4f shells, so it melted Y in place of Ho, and only the DFT relaxation tells the two apart. There Ho is trivalent, with its 4f electrons held in the core, so their levels are left out of the gap.", "check_against_measurements": "This method missed its check: for six elements, differences between mean shifts were 0.32 V off, where 0.25 was allowed and predicting no change gives 0.44. That supports a large change's direction, and not its size. The other quantities are unchecked. No measured shift was compared for Ho. Measured with Ti alone, in other stacks: about +0.25 V for 1 nm of its oxide (Maeng et al., Applied Physics Letters 96, 082905, 2010).", "limits": "There is no silicon channel, gate metal or fixed charge, and the layer was put at the interface by hand. The potentials have no explicit long-range electrostatics. PET-MAD's energies favour large dipoles more than r²SCAN's do, so it probably exaggerates differences between layers. The slab's free faces can set its gap. The melt's height is fixed by an assumed volume for each oxide, which the added thickness mostly repeats.", "note": "This is one small glass. Its step scatters from glass to glass by 0.6 to 1.2 V, depending on the layer, so only the mean of many is a prediction. A state's shares are as our DFT code divides it among the atoms, and another division would give other shares.", "caution": "Some of these results are doubtful; see the notes after them.", "zero_of_the_shifts": "The blank only adds HfO₂ to HfO₂, which should shift nothing, yet its vacuum step lies 0.26 ± 0.05 V from that of the stack with no layer, for an unknown cause. So the zero of these shifts is unsure by about that much, and those from the blank were mostly more negative than the measured ones. This layer's mean shift is negative from the blank and positive from the stack with no layer, so the calculation doesn't show which way it moves a threshold.", "threshold_shift_of_all_cells_V": {"mean": -0.199, "standard_error": 0.074, "cells": 127, "mean_from_the_stack_with_no_layer": 0.061}, "r2SCAN": {"vacuum_step_hafnia_less_silica_eV": -1.279, "slab_gap_eV": 3.404, "highest_filled_state_shares": {"O": 0.95, "Si": 0.0, "Hf": 0.01, "Ho": 0.04, "Ti": 0.0}, "lowest_empty_state_shares": {"O": 0.2, "Si": 0.02, "Hf": 0.01, "Ho": 0.01, "Ti": 0.76}, "threshold_shift_V": 0.511, "largest_force_left_eV_per_angstrom": 0.071, "dopants": {"Ho": {"effective_coordination_number": 5.21, "oxygen_bond_angstrom": 2.242, "share_of_its_oxygens_on_Si": 0.24, "share_of_its_oxygens_on_Hf": 0.64}, "Ti": {"effective_coordination_number": 4.08, "oxygen_bond_angstrom": 1.859, "share_of_its_oxygens_on_Si": 0.33, "share_of_its_oxygens_on_Hf": 0.44}}, "Si_O_Si_bridges": 43, "oxygens_on_one_Si": 10, "O_O_bonds": 0}, "structure_from_the_learned_potentials": {"cell_angstrom": [10.5, 10.5, 29.0], "elements": "O Si Si O O Si Si O O Si O O O O O O Si Si O O O O O Si O O O O O Si O O Si Si Si O O O O O Si O Si O O Si O Si O O O O O O Si Si Si O Si O Si O O O O O Si Si Si O O O O O Hf O O O O O Hf O Hf O Hf O O O O Hf O O O O O Hf O Hf Hf O Hf O O Hf Hf O O O O Hf O O Hf O O Hf Hf O Hf Hf O Hf Hf O O O Hf O O O O Hf O Hf O O Hf Hf O O O O O O O Ho O Ho O Ho O Ti Ti O Ho O Ho O Ho O O O O O O", "tags": "100010010110110111110011000011111010011100101100100110011100101100100111222212212121221211222221122221211212112212211212111111212112211222111111111111111111111111111", "positions_angstrom": [[1.71, 3.137, 10.804], [0.858, 0.258, 6.498], [0.683, 7.931, 6.151], [0.767, 7.976, 7.781], [10.196, 3.356, 12.562], [5.648, 7.048, 6.405], [1.409, 3.101, 6.564], [1.292, 7.704, 11.999], [6.904, 7.275, 5.353], [1.289, 3.536, 12.309], [10.07, 9.765, 12.512], [8.52, 2.298, 8.026], [4.579, 2.337, 12.156], [5.207, 0.002, 11.399], [2.857, 6.079, 7.87], [2.575, 10.135, 12.176], [1.271, 6.196, 11.441], [4.93, 1.504, 10.772], [8.876, 7.656, 11.231], [2.169, 8.874, 9.861], [10.346, 3.455, 6.305], [1.143, 9.414, 5.617], [2.126, 2.708, 13.441], [9.308, 9.24, 11.236], [4.306, 6.373, 5.749], [8.108, 4.556, 6.804], [7.948, 8.412, 7.438], [8.141, 2.042, 5.553], [7.881, 10.051, 11.218], [7.566, 2.57, 9.374], [7.694, 3.14, 13.332], [2.416, 5.993, 10.378], [5.038, 6.93, 11.396], [8.178, 8.204, 5.817], [6.403, 9.489, 10.949], [1.36, 10.481, 8.021], [1.685, 6.778, 5.623], [3.596, 1.606, 9.796], [6.223, 9.373, 9.365], [10.456, 5.724, 10.659], [8.206, 0.493, 6.106], [6.148, 6.028, 7.553], [8.657, 3.544, 12.05], [6.993, 0.261, 7.201], [3.779, 7.851, 11.85], [2.48, 8.714, 11.441], [1.627, 2.932, 8.151], [8.802, 3.104, 6.63], [10.097, 9.441, 9.796], [5.395, 8.51, 7.134], [6.852, 3.969, 9.056], [8.511, 2.655, 10.7], [4.816, 6.508, 9.815], [9.749, 0.4, 6.621], [2.838, 5.842, 6.276], [2.636, 2.894, 9.465], [8.897, 6.169, 10.652], [4.512, 5.716, 15.001], [6.639, 9.308, 7.87], [1.596, 1.596, 5.93], [7.4, 9.621, 16.507], [2.412, 4.269, 5.991], [6.25, 8.0, 11.546], [6.268, 1.711, 9.847], [9.667, 7.594, 5.627], [8.064, 9.692, 5.112], [3.528, 5.687, 9.282], [0.899, 9.18, 8.872], [7.376, 5.182, 8.122], [8.33, 6.041, 9.135], [1.597, 5.133, 12.667], [3.731, 4.082, 9.277], [4.595, 6.559, 22.077], [4.265, 8.309, 23.888], [3.116, 10.059, 23.462], [7.073, 4.809, 23.842], [9.887, 1.684, 15.22], [9.518, 8.312, 23.885], [7.116, 10.063, 21.882], [2.311, 6.91, 18.996], [0.452, 1.309, 22.355], [3.144, 4.419, 19.052], [5.709, 4.808, 22.363], [3.578, 7.859, 16.029], [3.119, 3.059, 23.459], [1.821, 4.815, 23.838], [0.161, 7.287, 14.501], [7.122, 6.553, 21.88], [8.711, 8.984, 15.807], [6.439, 1.093, 18.354], [4.592, 3.059, 22.069], [4.591, 10.062, 22.077], [9.843, 6.563, 22.072], [1.82, 1.309, 23.828], [9.517, 4.815, 23.888], [3.931, 10.158, 19.874], [4.715, 8.293, 20.17], [8.372, 6.56, 23.465], [5.707, 1.312, 22.367], [9.515, 1.305, 23.883], [8.37, 3.06, 23.47], [7.224, 0.83, 16.266], [1.867, 3.063, 21.876], [4.344, 3.094, 19.822], [1.244, 2.325, 15.407], [7.122, 3.06, 21.884], [8.078, 1.462, 19.485], [9.843, 3.063, 22.08], [10.466, 1.324, 20.355], [1.198, 1.047, 18.73], [9.836, 10.06, 22.067], [7.076, 8.309, 23.834], [9.313, 3.126, 19.842], [1.867, 10.056, 21.875], [1.871, 6.559, 21.875], [6.826, 4.647, 17.353], [8.929, 6.634, 20.01], [4.261, 1.314, 23.888], [0.912, 8.21, 18.197], [3.119, 6.558, 23.463], [5.294, 4.838, 20.337], [8.043, 2.54, 15.31], [4.124, 6.413, 19.594], [5.716, 3.01, 18.276], [2.122, 1.519, 16.99], [8.618, 4.027, 16.469], [0.458, 4.814, 22.361], [8.046, 4.736, 19.106], [1.824, 8.311, 23.832], [2.904, 1.562, 19.783], [4.752, 0.018, 18.061], [8.37, 10.059, 23.464], [7.073, 1.314, 23.843], [8.934, 9.925, 19.869], [7.909, 8.265, 20.183], [4.263, 4.805, 23.882], [0.456, 8.313, 22.357], [5.705, 8.311, 22.363], [10.431, 4.873, 20.222], [2.308, 9.72, 18.812], [7.08, 6.235, 16.148], [0.117, 2.877, 18.36], [5.437, 1.195, 20.234], [10.484, 8.265, 20.245], [6.255, 3.483, 15.672], [2.092, 6.332, 15.08], [4.389, 0.62, 14.5], [1.252, 4.842, 18.197], [5.183, 6.176, 17.862], [0.053, 9.527, 14.585], [1.602, 4.227, 15.875], [5.2, 7.021, 16.126], [3.246, 0.953, 13.272], [5.268, 5.624, 12.269], [9.268, 6.731, 16.029], [1.881, 0.495, 14.563], [3.304, 10.065, 16.269], [6.068, 8.809, 16.079], [5.385, 4.096, 13.677], [7.518, 9.79, 18.152], [1.275, 9.144, 16.437], [10.259, 10.094, 18.4], [9.493, 7.106, 18.195], [8.236, 5.077, 11.681], [0.925, 6.52, 16.884]]}, "structure_after_r2SCAN": {"cell_angstrom": [10.5, 10.5, 29.0], "elements": "O Si Si O O Si Si O O Si O O O O O O Si Si O O O O O Si O O O O O Si O O Si Si Si O O O O O Si O Si O O Si O Si O O O O O O Si Si Si O Si O Si O O O O O Si Si Si O O O O O Hf O O O O O Hf O Hf O Hf O O O O Hf O O O O O Hf O Hf Hf O Hf O O Hf Hf O O O O Hf O O Hf O O Hf Hf O Hf Hf O Hf Hf O O O Hf O O O O Hf O Hf O O Hf Hf O O O O O O O Ho O Ho O Ho O Ti Ti O Ho O Ho O Ho O O O O O O", "tags": "100010010110110111110011000011111010011100101100100110011100101100100111222212212121221211222221122221211212112212211212111111212112211222111111111111111111111111111", "positions_angstrom": [[1.659, 3.079, 10.757], [0.858, 0.258, 6.498], [0.683, 7.931, 6.151], [0.767, 7.976, 7.781], [10.102, 3.227, 12.556], [5.648, 7.048, 6.405], [1.409, 3.101, 6.564], [1.387, 7.584, 12.103], [6.904, 7.275, 5.353], [1.185, 3.426, 12.251], [10.18, 9.734, 12.326], [8.52, 2.298, 8.026], [4.46, 2.278, 12.1], [5.225, -0.019, 11.39], [2.857, 6.079, 7.87], [2.556, 10.114, 11.968], [1.282, 6.129, 11.408], [4.883, 1.452, 10.743], [8.891, 7.658, 11.152], [2.103, 8.722, 9.852], [10.346, 3.455, 6.305], [1.143, 9.414, 5.617], [1.984, 2.582, 13.382], [9.308, 9.24, 11.123], [4.306, 6.373, 5.749], [8.108, 4.556, 6.804], [7.948, 8.412, 7.438], [8.141, 2.042, 5.553], [7.887, 10.054, 11.224], [7.53, 2.55, 9.344], [7.525, 3.082, 13.178], [2.488, 5.913, 10.426], [5.088, 6.919, 11.346], [8.178, 8.204, 5.817], [6.415, 9.477, 10.946], [1.36, 10.481, 8.021], [1.685, 6.778, 5.623], [3.569, 1.551, 9.739], [6.237, 9.365, 9.365], [10.498, 5.757, 10.539], [8.206, 0.493, 6.106], [6.148, 6.028, 7.553], [8.579, 3.498, 11.999], [6.993, 0.261, 7.201], [3.843, 7.859, 11.786], [2.488, 8.624, 11.417], [1.627, 2.932, 8.151], [8.802, 3.104, 6.63], [10.036, 9.475, 9.676], [5.395, 8.51, 7.134], [6.852, 3.969, 9.056], [8.491, 2.619, 10.649], [4.84, 6.489, 9.772], [9.749, 0.4, 6.621], [2.838, 5.842, 6.276], [2.633, 2.859, 9.445], [8.931, 6.164, 10.605], [3.905, 5.382, 14.706], [6.639, 9.308, 7.87], [1.596, 1.596, 5.93], [6.868, 9.298, 16.168], [2.412, 4.269, 5.991], [6.301, 7.982, 11.527], [6.22, 1.709, 9.823], [9.667, 7.594, 5.627], [8.064, 9.692, 5.112], [3.551, 5.655, 9.266], [0.899, 9.18, 8.872], [7.376, 5.182, 8.122], [8.333, 6.043, 9.109], [1.468, 5.017, 12.615], [3.737, 4.043, 9.269], [3.94, 6.224, 21.685], [3.61, 7.973, 23.496], [2.461, 9.724, 23.07], [6.419, 4.474, 23.45], [9.436, 1.287, 14.946], [8.863, 7.977, 23.493], [6.461, 9.727, 21.49], [1.723, 6.558, 18.601], [-0.202, 0.974, 21.964], [2.548, 4.075, 18.625], [5.054, 4.473, 21.971], [3.062, 7.558, 15.691], [2.464, 2.723, 23.068], [1.166, 4.479, 23.446], [-0.392, 7.065, 14.164], [6.467, 6.218, 21.488], [8.193, 8.695, 15.464], [5.852, 0.778, 17.978], [3.937, 2.724, 21.677], [3.936, 9.727, 21.685], [9.188, 6.227, 21.68], [1.165, 0.974, 23.436], [8.862, 4.479, 23.496], [3.357, 9.813, 19.499], [4.126, 7.94, 19.789], [7.717, 6.224, 23.073], [5.052, 0.976, 21.975], [8.86, 0.97, 23.492], [7.716, 2.725, 23.078], [6.705, 0.476, 15.916], [1.212, 2.728, 21.484], [3.726, 2.758, 19.428], [0.765, 2.05, 15.132], [6.468, 2.724, 21.492], [7.483, 1.158, 19.089], [9.188, 2.728, 21.688], [9.836, 0.974, 19.97], [0.626, 0.711, 18.402], [9.182, 9.724, 21.675], [6.421, 7.974, 23.442], [8.722, 2.799, 19.443], [1.212, 9.721, 21.483], [1.216, 6.224, 21.483], [6.251, 4.283, 17.006], [8.294, 6.292, 19.613], [3.606, 0.978, 23.496], [0.309, 7.87, 17.861], [2.464, 6.223, 23.071], [4.662, 4.495, 19.947], [7.597, 2.177, 15.047], [3.538, 6.069, 19.196], [5.099, 2.675, 17.887], [1.597, 1.212, 16.703], [8.078, 3.55, 16.332], [-0.197, 4.478, 21.969], [7.416, 4.424, 18.793], [1.169, 7.976, 23.44], [2.314, 1.197, 19.472], [4.199, -0.348, 17.707], [7.715, 9.723, 23.072], [6.418, 0.978, 23.451], [8.348, 9.595, 19.474], [7.333, 7.948, 19.858], [3.608, 4.47, 23.491], [-0.198, 7.978, 21.965], [5.05, 7.975, 21.972], [9.82, 4.559, 19.821], [1.741, 9.374, 18.438], [6.517, 5.778, 15.671], [-0.422, 2.54, 18.02], [4.846, 0.871, 19.842], [9.895, 7.937, 19.85], [5.78, 3.087, 15.348], [1.511, 6.13, 14.829], [4.061, 0.321, 14.469], [0.644, 4.519, 17.824], [4.668, 5.852, 17.506], [-0.418, 9.31, 14.397], [0.992, 3.959, 15.611], [4.669, 6.688, 15.774], [3.005, 0.822, 13.233], [5.341, 5.62, 12.207], [8.667, 6.497, 15.629], [1.516, 0.263, 14.302], [2.777, 9.743, 16.008], [5.587, 8.421, 15.735], [5.081, 3.995, 13.48], [6.944, 9.456, 17.81], [0.787, 8.787, 16.096], [9.693, 9.766, 18.005], [8.796, 6.842, 17.801], [8.308, 5.065, 11.644], [0.241, 6.218, 16.554]]}, "notes_on_the_results": {"known_limit": "Where our DFT code holds a lanthanide's 4f shell in the core, it uses pslibrary's PAW files with an added f projector. That projector was set by agreement with VASP, so a repeat in VASP isn't wholly independent. "}, "run_times": ["melt and quench of 2 cells with the learned potential PET-MAD, 64 runs (165 atoms): 2,099 to 6,058 s each on 4 vCPUs (AMD EPYC, Intel Xeon).", "r²SCAN relaxation in our DFT code, 128 runs (165 atoms): 140 to 911 s each on 16 vCPUs (AMD EPYC, Intel Xeon).", "HSE06 single point in our DFT code, 4 runs (165 atoms): 481 to 736 s each on 16 vCPUs (AMD EPYC)."]}